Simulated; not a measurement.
{"formula": "NdY2In3Se6", "space_group": "C2/m", "property": "refractive index and optical absorption", "method": {"name": "r²SCAN+rVV10 by independent particles, moved to HSE06's gap, without excitons, local fields, phonons or spin–orbit coupling", "program": "our DFT code", "known_error": "We have no test with 4f electrons held in the core, and in our tests on 54 other crystals with direct gaps over 1.2 eV, it missed the refractive index measured below the gap by 3% on average."}, "notes": ["The 4f electrons of Nd are held in the core, so every transition from or to them is missing, and the real crystal can absorb light below these onsets.", "Spin–orbit coupling, which is left out, may lower the onsets.", "The onsets share the error of HSE06's gap. In our tests on six semiconductors with 4f electrons in the core, HSE06's gap was narrower than the measured one, mostly an edge of absorption, by 0.35 eV on average and by up to 0.6.", "Coordinates of k are in the reciprocal axes of the conventional cell.", "The remaining notes are on the crystal's structure and ground state.", "Nd is calculated as trivalent, with its 4f electrons held in the core, so their moment and levels are left out. Its PAW file is pslibrary's, regenerated with an added f projector that was set by agreement with VASP."], "caution": "Some of these results are doubtful; see the notes after them.", "values": {"refractive_index_at_long_wavelengths": 2.91, "electronic_permittivity": 8.47, "refractive_index_at_589_nm": 3.41, "refractive_index_at_589_nm_by_polarisation": {"along b": 3.27, "along a": 3.27, "perpendicular to the ab plane": 3.68}, "birefringence_at_long_wavelengths": 0.165, "birefringence_at_589_nm": 0.41, "abbe_number": null, "onset_of_direct_absorption_at_1_per_μm_eV": 2.11, "onset_above_band_gap_eV": 1.01, "onset_of_direct_absorption_at_10_per_μm_eV": 2.83, "direct_absorption_at_589_nm_per_μm": 0.94, "efficiency_of_an_ideal_solar_cell_0.5_μm_thick_by_direct_absorption_percent": 8.8}, "structure": {"cell": {"a": 7.195, "b": 12.455, "c": 8.03, "beta": 107.35}, "sites": [["Nd", "2a", 0, 0, 0], ["Y", "4g", 0, 0.3333, 0], ["In", "2d", 0, 0.5, 0.5], ["In", "4h", 0, 0.1651, 0.5], ["Se", "4i", 0.2716, 0, 0.7893], ["Se", "8j", 0.242, 0.1709, 0.2135]], "relaxed_in": "r²SCAN+rVV10", "starting_structure": "a calculated one from the Alexandria database"}, "ground_state": {"method": "r²SCAN+rVV10", "program": "our DFT code", "energy_above_hull_meV_per_atom": 59, "magnetic_order_without_4f_moments": "none"}, "notes_on_the_results": {"notes": ["Every transition is moved up by 0.27 eV, which makes the least direct gap 1.64 eV, as in HSE06. The band gap in HSE06 is 1.10 eV, and without phonons nothing is absorbed between the two.", "The transition across r²SCAN+rVV10's least direct gap, at the zone-boundary point k = (0, 0, 0.5), is weak: its Kane energy 2|p|²/m is 0.06 eV, as a mean over polarisations. The first transition at that point whose mean Kane energy is 1 eV or more lies 1.14 eV higher.", "Direct absorption that is under 1 per μm, but can still matter in a thick piece, begins at the least direct gap of 1.64 eV.", "The polarisations' onsets lie close together: their spread, from where one reaches 1 per μm to where all do, is 0.08 eV.", "Up to 9 eV, the mean ε₂, smoothed by 0.1 eV, has peaks of 16 at 3.8 eV, 18 at 4.7 eV and 2.9 at 8.5 eV.", "Light of 589 nm lies above the direct gap, so the index there is the real part of a complex one, which we haven't tested and which can change fast with the wavelength. The mean index rises by 0.3412 from 656 to 486 nm, for an Abbe number of 7.1, which doesn't count, since the crystal absorbs at or near those wavelengths.", "Sunlight (AM1.5G) offers 44.3 mA/cm² above the band gap of 1.10 eV, of which a film 500 nm thick on a mirror, with no reflection at its front, absorbs 12.5 by direct transitions. With only the radiative loss of a perfect absorber with that gap, a film's efficiency would be 8.8%. With so indirect a gap a real film also absorbs with a phonon's help, as silicon does, and could be far more efficient.", "The remaining notes are on the crystal's structure and ground state.", "At its size, the gap in r²SCAN+rVV10 is typically 20 to 40% too narrow, by our tests, and can be under half the real one."]}, "run_times": {"this_property": ["Our DFT code, HSE06 single point with band energies (12 atoms, 48 k-points, bands at 3 k-points): 1.9 min on 16 vCPUs (AMD EPYC).", "Our DFT code, r²SCAN+rVV10 single point with independent-particle optics (12 atoms, 100 k-points, 160 bands, k·p interpolation between the k-points): 38 s on 16 vCPUs (AMD EPYC).", "Our DFT code, r²SCAN+rVV10 single point with independent-particle optics (12 atoms, 100 k-points, 1 k-point for the optics, 35 empty bands): 15 s on 16 vCPUs (AMD EPYC).", "Together these used 44 vCPU-minutes."]}}